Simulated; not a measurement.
{"formula": "ZnCoGeO4", "space_group": "Cmcm", "property": "effective masses", "method": {"name": "r²SCAN+U without spin–orbit coupling or phonons, as the bare bands' conductivity masses, averaged over each edge's carriers at 300 K", "program": "The DFT code and BoltzTraP2 26.3.1"}, "notes": ["A carrier's mass is the harmonic mean over directions.", "The distance to the next band is the least at one k-point, among the states within 0.1 eV of the edge.", "The masses are averaged over magnetic domains.", "The moments are held in their order, which a real crystal may have lost at 300 K. Another order, even of nearly the same energy, can halve or double a heavy mass.", "These masses can depend strongly on the U, and with the same U two codes differed by a quarter in one of our tests. Real carriers in such a crystal may hop as small polarons, which are left out.", "The remaining notes are on the crystal's structure and ground state.", "In our tests on oxides, the gap in r²SCAN with a U missed measured ones by 0.5 eV on average, and was about as often too wide as too narrow.", "r²SCAN+U can choose the wrong magnetic order, or give one to a crystal that really has none."], "caution": "Some of these results are doubtful; see the notes after them.", "values": {"electron_mass_mₑ": 0.31, "electron_masses_by_direction_mₑ": {"along c": 0.27, "along b": 0.32, "along a": 0.35}, "electron_density_of_states_mass_mₑ": 0.31, "effective_density_of_conduction_states_at_300_K_per_cm3": 4.3e+18, "distance_to_the_next_conduction_band_of_its_spin_eV": 1.4, "hole_mass_mₑ": 8.3, "hole_masses_by_direction_mₑ": {"along c": 5.9, "along b": 7.2, "along a": 19}, "hole_density_of_states_mass_mₑ": 7.5, "effective_density_of_valence_states_at_300_K_per_cm3": 5.1e+20, "distance_to_the_next_valence_band_of_its_spin_eV": 0.18}, "structure": {"cell": {"a": 5.676, "b": 8.795, "c": 6.194}, "sites": [["Zn", "4c", 0, 0.337, 0.25], ["Co", "4a", 0, 0, 0], ["Ge", "4c", 0, 0.6507, 0.25], ["O", "8f", 0, 0.2338, 0.5213], ["O", "8g", 0.2361, 0.5158, 0.25]], "relaxed_in": "r²SCAN+U (U = 2.3 eV on Co)", "starting_structure": "a calculated one from the Alexandria database"}, "ground_state": {"method": "r²SCAN+U", "program": "dft", "energy_above_hull_meV_per_atom": 66, "magnetic_order": "antiferromagnetic"}, "notes_on_the_results": {"notes": ["The magnetic cell is twice as large as the crystal's primitive cell. That folds the bands, so the next band can be the same one, brought from another wavevector.", "The remaining notes are on the crystal's structure and ground state.", "The crystal lies 66 meV per atom above another structure of this formula, one from OQMD in space group P4_122."], "on_the_method": {"known_error": "We have no test on magnets or on bands as narrow as its holes', whose masses depend strongly on the functional and the U, and whose real carriers often hop as small polarons."}}, "run_times": {"this_property": ["r²SCAN+U single point with band energies, 7 runs (28 atoms, 126 k-points, spin-polarised): from 49 s (bands at 57 k-points) to 3.5 min (bands at 281 k-points) on 16 vCPUs (Intel Xeon), summing to 12 min.", "BoltzTraP2, band interpolation and Boltzmann transport (28 atoms, 12 bands, 634 irreducible k-points): 29 s on 4 vCPUs (AMD EPYC).", "Together these used 3.1 vCPU-hours."]}}